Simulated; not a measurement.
{"formula": "NaSr3Be3(BO3)3F4", "space_group": "R3m", "property": "Seebeck coefficient against doping and temperature", "of": {"carriers": "electrons"}, "method": {"name": "Boltzmann equation at a constant relaxation time, on r²SCAN's bands with spin–orbit coupling", "program": "The DFT code and BoltzTraP2 26.3.1", "known_error": "In our only tests with gaps over 1 eV in r²SCAN, on three oxides and TiCoSb, whose gaps reach 2.2 eV, it fell short of all 14 measured coefficients, typically by a third."}, "notes": ["BoltzTraP2 interpolated the bands from 55 k-points that symmetry leaves distinct, and misses further points near the edges by about 1 meV.", "Each mass is that of one parabolic band with as many electrons and the same conductivity or Seebeck coefficient.", "The values without an axis are for grains of all orientations side by side.", "While one sign of carrier conducts, the coefficient depends on how the relaxation time changes with energy, and not on its length. The second set of values has scattering in proportion to the density of states, which in doped crystals missed measurements by more, nearly always falling short, and sometimes had the wrong sign.", "The highest power factor is sought among the dopings of 10¹⁷ to 10²¹ per cm³ that give the coefficient the carriers' own sign, and leave the Fermi level within 0.5 eV of the gap.", "Doping only moves the Fermi level in the static crystal's bands, which is crude at 10²¹ per cm³. Phonon drag and polarons are left out, and whether the crystal can be so doped or so heated isn't calculated.", "The remaining notes are on the crystal's structure and ground state.", "The gap in r²SCAN is typically 20 to 30% too narrow, by our tests."], "caution": "Some of these results are doubtful; see the notes after them.", "structure": {"cell": {"a": 10.506, "c": 8.373}, "sites": [["Na", "3a", 0, 0, 0.0003], ["Sr", "9b", 0.1308, 0.8692, 0.6671], ["Be", "9b", 0.242, 0.758, 0.9687], ["B", "9b", 0.1556, 0.8444, 0.1921], ["O", "9b", 0.2297, 0.7703, 0.1554], ["O", "18c", 0.0059, 0.2413, 0.2095], ["F", "3a", 0, 0, 0.2788], ["F", "9b", 0.2397, 0.7603, 0.4977]], "relaxed_in": "r²SCAN", "starting_structure": "a measured one from the Crystallography Open Database"}, "values": {"net_doping_per_cm3": [1e+18, 1e+19, 1e+20, 1e+21], "seebeck_coefficient_microvolt_per_K": {"300 K": [-413, -221, -73, null], "600 K": [-503, -307, -131, null], "900 K": [-556, -360, -174, null]}, "seebeck_coefficient_with_scattering_by_density_of_states_microvolt_per_K": {"300 K": [-364, -178, -48, null], "600 K": [-454, -260, -94, null], "900 K": [-507, -311, -131, null]}, "seebeck_coefficient_by_axis_microvolt_per_K": {"a": {"300 K": [-413, -221, -72, null], "600 K": [-502, -307, -131, null], "900 K": [-556, -360, -174, null]}, "c": {"300 K": [-413, -222, -73, null], "600 K": [-504, -308, -132, null], "900 K": [-557, -360, -174, null]}}, "conductivity_over_relaxation_time_1e18_per_ohm_m_s": {"300 K": [0.052, 0.52, 5.0, null], "600 K": [0.051, 0.51, 4.9, null], "900 K": [0.05, 0.49, 4.8, null]}, "conductivity_over_relaxation_time_by_axis_1e18_per_ohm_m_s": {"a": {"300 K": [0.05, 0.49, 4.8, null], "600 K": [0.048, 0.48, 4.7, null], "900 K": [0.047, 0.47, 4.6, null]}, "c": {"300 K": [0.057, 0.57, 5.5, null], "600 K": [0.056, 0.56, 5.5, null], "900 K": [0.055, 0.55, 5.4, null]}}, "fermi_level_above_the_conduction_band_bottom_eV": {"300 K": [-0.06, 0.01, 0.14, null], "600 K": [-0.17, -0.05, 0.12, null], "900 K": [-0.31, -0.12, 0.1, null]}, "conductivity_mass_in_electron_masses": {"300 K": [0.54, 0.54, 0.56, null], "600 K": [0.55, 0.56, 0.57, null], "900 K": [0.57, 0.57, 0.58, null]}, "seebeck_mass_in_electron_masses": {"300 K": [0.53, 0.53, 0.54, null], "600 K": [0.54, 0.54, 0.55, null], "900 K": [0.54, 0.54, 0.55, null]}, "highest_power_factor_over_relaxation_time_1e10_W_per_m_K2_s": {"300 K": 3.0, "600 K": 8.5, "900 K": 15}, "doping_at_that_power_factor_per_cm3": {"300 K": 4e+19, "600 K": 1e+20, "900 K": 2e+20}, "seebeck_coefficient_at_that_power_factor_microvolt_per_K": {"300 K": -129, "600 K": -131, "900 K": -134}, "gap_of_these_bands_eV": 5.61}, "ground_state": {"method": "r²SCAN", "program": "dft", "energy_above_hull_meV_per_atom": 44, "magnetic_order": "none"}, "notes_on_the_results": {"notes": ["The bands have a gap of 5.61 eV, against a gap of 5.61 eV without spin–orbit coupling.", "Within 0.3 eV of their bottom, the conduction bands have minima at Γ (one valley).", "A null Seebeck coefficient at one doping is where the Fermi level would lie over 0.5 eV beyond the gap, which wasn't calculated."]}, "run_times": {"this_property": ["r²SCAN+SOC single point with band energies, 3 runs (23 atoms, 54 k-points): from 27 s (bands at 3 k-points) to 82 s (bands at 58 k-points) on 16 vCPUs (Intel Xeon), summing to 2.4 min.", "BoltzTraP2, band interpolation and Boltzmann transport (23 atoms, 20 bands, 55 irreducible k-points): 4 s on 4 vCPUs (AMD EPYC).", "BoltzTraP2, band interpolation and search for valleys (23 atoms, 20 bands, 55 irreducible k-points): 2 s on 4 vCPUs (AMD EPYC).", "Together these used 39 vCPU-minutes."]}}